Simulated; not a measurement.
{"formula": "CaZrRuO6", "space_group": "P-31c", "property": "surface energy and work function", "of": {"face": "(0 0 0 1)", "termination": "half a plane of Ca, with 3 O at 1.37 Å beneath it as cut"}, "method": {"name": "r²SCAN on a slab", "program": "dft", "known_error": "In our r²SCAN tests on four faces of Fe and Ni, work functions were 0.25 to 1.0 eV too low, and Fe's mean surface energy matched measurement; other magnets' are untested."}, "notes": ["The slab was started in the crystal's magnetic order, and no other was tried at the face.", "The surface stress is rough: in our test on one face of a metal, it went from 0.8 to 1.9 N/m with the mesh and the thickness.", "The moments are sizes, for each element's outermost atoms, however deep those lie. Each is within a sphere whose radius is about 0.4 of its atom's shortest bond, so a change in that bond at the face changes the value by that alone.", "The cut leaves half of one plane on each side, and a face that ends in a whole plane can have very different values.", "The cut breaks 12.3 Ca–O (2.37 Å) bonds per nm², for the two new faces together.", "The slab is bare and stoichiometric. A learned potential (PET-OMat) chose its cut and starting positions, from which r²SCAN relaxed it. A reconstruction may have been missed, and no other thickness was tried.", "The remaining notes are on the crystal's structure and ground state.", "Without a U, r²SCAN can turn an insulating oxide or halide with moments into a metal.", "r²SCAN can give a metal moments that are too large, or that the real one lacks, and can choose the wrong order."], "caution": "Some of these results are doubtful; see the notes after them.", "values": {"surface_energy_J_per_m2": 0.62, "work_function_eV": 6.58, "tensile_surface_stress_averaged_over_directions_N_per_m": -2.1, "outer_atoms_move_out_from_slab_middle_A": {"Ca": -1.41}, "moment_within_spheres_of_topmost_atoms_μB": {"Ru": 0.85}, "their_moment_within_spheres_in_the_crystal_μB": {"Ru": 1.13}}, "structure": {"cell": {"a": 5.305, "c": 9.761}, "sites": [["Ca", "2b", 0, 0, 0], ["Zr", "2c", "1/3", "2/3", 0.25], ["Ru", "2d", "2/3", "1/3", 0.25], ["O", "12i", 0.0246, 0.3764, 0.6404]], "relaxed_in": "r²SCAN", "starting_structure": "a calculated one from the Alexandria database", "slab": {"atoms": 72, "thickness_A": 19.5, "surface_cell": {"a": 5.31, "b": 9.19, "gamma": 90.0}}}, "ground_state": {"method": "r²SCAN", "program": "dft", "energy_above_hull_meV_per_atom": 120, "magnetic_order": "ferromagnetic"}, "notes_on_the_results": {"notes": ["Relaxing moves Ca atoms by up to 1.4 Å, so the values are of a face that has rearranged, and may no longer end as it was cut.", "Another cut of this face gives 0.68 J/m², as the mean of its two sides.", "The remaining notes are on the crystal's structure and ground state.", "The Ru ions lie on a symmetry axis and, by a rough count from the net moment, may have their d level partly filled. Uniform strains that split it led to no clearly lower state, but no run started from a Jahn–Teller distortion that alternates from ion to ion. So r²SCAN could have missed a gap that needs such a distortion, or an order of the orbitals or charges.", "The ground state leaves out spin–orbit coupling, which is strong on Ru, and can change or remove the moments, and with them the order and any gap."]}, "run_times": {"this_property": ["The learned potential PET-OMat, first guess at the structure, which DFT may not use (18 atoms): 7 s on 4 vCPUs (Intel Xeon).", "The learned potential PET-OMat, screening and relaxations of candidate slabs, 4 runs: from 1.8 min (at most 96 atoms, 1 face) to 7.8 min (at most 96 atoms, 11 faces) on 16 vCPUs (AMD EPYC), summing to 17 min.", "r²SCAN relaxation in a fixed cell, 4 runs (spin-polarised, cell with vacuum): from 67 s (36 atoms, 49 k-points, 5 steps) to 7.5 min (72 atoms, 21 k-points, 7 steps) on 16 vCPUs (Intel Xeon), summing to 16 min.", "r²SCAN single point, 8 runs (spin-polarised): from 16 s (18 atoms, 847 k-points) to 12 min (72 atoms, 55 k-points, cell with vacuum) on 16 vCPUs, summing to 35 min.", "Together these used 18 vCPU-hours.", "These runs were for 4 cuts of its faces together."]}}